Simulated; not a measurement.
{"formula": "V5NiPt4", "space_group": "P4/mmm", "property": "relaxed structure and formation energy", "method": {"name": "r²SCAN", "program": "dft", "known_error": "On magnetic metals in our tests, it missed measured formation enthalpies by 0.08 eV per atom and volumes by 2% on average. Its competing phases and elements may have used any of our builds. Put on one zero, their energies agreed within 0.13 meV per atom in nine of ten, but about one magnetic run in fifty ended in another state."}, "notes": ["A learned potential took the relaxation's first steps, and DFT finished it. No distortion of lower symmetry was looked for, except any that an order of spins or orbitals brings, so the crystal may be unstable against one.", "The values with spin–orbit coupling rest on a further run, with no atom moved and the spins started along c. All the others leave it out.", "The hull is built from a list of measured and predicted phases of these elements, in the same method. Most of those were relaxed by a learned potential and then loosely by DFT, which in a few left the potential's cell as it was.", "In our tests the cohesive energies of 22 transition metals missed by 0.4 eV per atom on average, and a compound carries its elements' errors in proportion.", "The states at the Fermi level are averaged over about 0.1 eV.", "A label such as V1 counts that element's sites, in the structure's order.", "The formation energy is relative to bcc V, ferromagnetic fcc Ni and fcc Pt.", "Our list of phases has no other structure of this formula, so none was compared.", "r²SCAN can give a metal moments that are too large, or that the real one lacks, and can choose the wrong order."], "structure": {"cell": {"a": 2.691, "c": 19.024}, "sites": [["V", "1a", 0, 0, 0], ["V", "2g", 0, 0, 0.2048], ["V", "2g", 0, 0, 0.4097], ["Ni", "1d", 0.5, 0.5, 0.5], ["Pt", "2h", 0.5, 0.5, 0.1023], ["Pt", "2h", 0.5, 0.5, 0.3061]], "relaxed_in": "r²SCAN", "before_relaxation": {"source": "a calculated one from the Alexandria database", "space_group": "P4/mmm", "cell": {"a": 2.689, "c": 19.228}, "sites": [["V", "1a", 0, 0, 0], ["V", "2g", 0, 0, 0.2044], ["V", "2g", 0, 0, 0.4088], ["Ni", "1d", 0.5, 0.5, 0.5], ["Pt", "2h", 0.5, 0.5, 0.1021], ["Pt", "2h", 0.5, 0.5, 0.3057]]}}, "values": {"formation_energy_eV_per_atom": -0.527, "energy_above_hull_meV_per_atom": 66, "cohesive_energy_eV_per_atom": 5.6, "band_gap_eV": 0.0, "states_at_fermi_level_per_eV_per_atom": 0.69, "unenhanced_sommerfeld_coefficient_mJ_per_K2_per_mol_of_atoms": 1.64, "density_g_per_cm3": 13.18, "volume_Å3_per_atom": 13.78, "magnetic_order": "ferrimagnetic", "kind_of_order_is_decided_in_this_method": true, "net_moment_μB_per_formula_unit": 0.42, "formation_energy_with_spin_orbit_eV_per_atom": -0.524, "band_gap_with_spin_orbit_eV": 0.0, "states_at_fermi_level_with_spin_orbit_per_eV_per_atom": 0.71, "dimensions_of_bonding": 3, "is_polar": false, "nearest_neighbours_Å": {"V–Ni": 2.56, "Pt–Pt": 2.69, "V–V": 2.69}, "neighbours": {"V1": "4 V at 2.69 Å and 8 Pt at 2.72 Å [cuboctahedron]", "V2": "4 V at 2.69 Å and 8 Pt (4 at 2.71 and 4 at 2.73 Å) [cuboctahedron]", "V3": "4 Ni at 2.56 Å, 4 V at 2.69 Å and 4 Pt at 2.74 Å [cuboctahedron]", "Ni": "8 V at 2.56 Å and 4 Ni at 2.69 Å [cuboctahedron]", "Pt1": "4 Pt at 2.69 Å and 8 V (4 at 2.72 and 4 at 2.73 Å) [cuboctahedron]", "Pt2": "4 Pt at 2.69 Å and 8 V (4 at 2.71 and 4 at 2.74 Å) [cuboctahedron]"}, "shortest_distances_of_other_pairs_Å": {"Ni–Pt": 3.69}, "lowest_mixture_of_other_formulas": [{"formula": "VPt", "space_group": "Pmma", "share_of_atoms": 0.733, "formation_energy_eV_per_atom": -0.678, "structure_is_from": "the Materials Project"}, {"formula": "VNi3", "space_group": "I4/mmm", "share_of_atoms": 0.133, "formation_energy_eV_per_atom": -0.223, "structure_is_from": "the Materials Project"}, {"formula": "V3Pt", "space_group": "Pm-3n", "share_of_atoms": 0.133, "formation_energy_eV_per_atom": -0.492, "structure_is_from": "the Materials Project"}], "energy_above_that_mixture_meV_per_atom": 66}, "run_times": {"relaxation_and_ground_state": ["The learned potential PET-OMat, first guess at the structure, which DFT may not use (10 atoms): 12 s on 4 vCPUs (AMD EPYC).", "r²SCAN single point, 23 runs: from 12 s (10 atoms, 72 k-points, spin-polarised) to 56 s (10 atoms, 242 k-points, spin-polarised, light settings) on 4 vCPUs (AMD EPYC), summing to 10 min.", "r²SCAN single point, 12 runs (spin-polarised): from 12 s (10 atoms, 676 k-points) to 2.0 min (20 atoms, 128 k-points, light settings) on 16 vCPUs (AMD EPYC), summing to 7.6 min.", "r²SCAN relaxation, 7 runs (spin-polarised): from 16 s (10 atoms, 288 k-points, 5 steps) to 2.1 min (20 atoms, 168 k-points, 8 steps) on 16 vCPUs (AMD EPYC), summing to 4.9 min.", "r²SCAN single point, 3 runs (20 atoms, 121 k-points, spin-polarised, light settings): 3.0 to 3.9 min each on 4 vCPUs (AMD EPYC), summing to 11 min.", "r²SCAN single point, 2 runs (20 atoms, 128 k-points, spin-polarised, light settings): 51 to 59 s each on 16 vCPUs (AMD EPYC).", "r²SCAN single point with band energies (20 atoms, 324 k-points, bands at 111 k-points, spin-polarised): 59 s on 16 vCPUs (AMD EPYC).", "r²SCAN single point with density of states (20 atoms, 98 k-points, 784-point k-mesh for the density of states, spin-polarised): 29 s on 16 vCPUs (AMD EPYC).", "r²SCAN+SOC single point with density of states (20 atoms, 98 k-points, 784-point k-mesh for the density of states): 95 s on 16 vCPUs (AMD EPYC).", "Together these used 6.1 vCPU-hours."]}}